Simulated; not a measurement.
{"property": "the formation energy and dipole of a step, from a vicinal face", "crystal": "NiAl, in the B2 structure", "terrace": "(110)", "step": "the step along [1-10]", "vicinal_face": "(3 3 -1)", "PBEsol_sizes_ang": {"terraces' width": 8.59, "step's period": 4.05, "step's height": 2.02}, "series": ["The step along [1-10] on NiAl(110), by the terraces' width", "The step along [1-10] between (110) terraces, on the (3 3 -1) faces of B2 crystals, by the crystal"], "method": "Plane-wave PAW DFT in VASP 6.6.1, in r²SCAN+rVV10, PBEsol, RPBE and LDA, with the datasets Al and Ni (made for PBE), a cutoff of 400 eV and 0.3 eV of first-order Methfessel–Paxton smearing, from which the energies are extrapolated to none. In rVV10, b is 11.95. PBEsol relaxed the atoms, keeping their symmetry, until no force passed 0.009 eV/Å, with rough real-space projectors and 21 k-points in the whole zone. Each method's energy is a single point on that structure, stretched to the method's own bulk lattice, on 119 k-points in PBEsol and as dense a mesh in the others. Each slab's energy includes a small correction for the truncation of its Ewald sum. The runs have no spin. There is no spin–orbit, zero-point or thermal term. No reconstruction was tried, though some real faces and edges have one.", "definitions": "A vicinal face is a regular staircase of terraces and steps, each one layer high. The step's energy is the face's energy less that of its terraces, for each period or length of step, so it includes the steps' interaction at this spacing. The terraces' part is read from a straight line through the energies of relaxed flat slabs of 4 to 13 layers, whose single points have 924 k-points, at as many Ni atoms for the area projected on the terrace. That fit, and the mean that gives the terrace's work function, weight the thicker slabs more. The edge can end at different rows of atoms, and 2 such endings are given, from the lowest in PBEsol up. No edge with partly filled rows or swapped atoms was tried. An edge with more or less Al has an energy that depends on the chemical potentials. It's given midway between the limits that the pure elements set at 0 K, and at each limit, though other compounds may narrow that range. The dipole is the fall in the work function from the flat terrace's, times the face's area for each period of step and the vacuum's permittivity, and is positive with its positive end outward. Each slab was cut from the bulk crystal with a centre of inversion, so that its two faces are alike, and no atom is held. Lengths are in Å, and atoms are listed from the outermost in. Neighbours are those within 2.98 Å as cut. An atom's move and the mean change in its distances to them are from the slab as cut. Its d centre is the mean energy of its filled d states, relative to the Fermi level.", "known_errors": "This method missed our check against 13 measured step energies, some of which are free energies at high temperature. r²SCAN+rVV10's median error was 17% (PBEsol 11%, LDA 14%, RPBE 41%), within our mark of 20%, but only 61% of clearly different pairs came in the right order, where we asked for 80%. Its eight values on Cu, Ag, Pt and Pb were all within 20%, and two on TiN(100) within 31%. On Nb(110) it was five times the measured value, whose surface probably held oxygen. Its dipoles were 28% under the measured one on Cu(111), and 76% under on Pt(111). In PBEsol tests, steps' energies on Cu(111), Cu(100), Ru(0001), Mo(110) and Ir(111) stayed within ±1.5% in slabs 16 to 24 Å thick. Al's were up to 17% higher at 18 Å than at 24 Å with a denser k-mesh and wider smearing, and their dipoles were up to 3.5 times as large, or of the other sign. From 24 to 36 Å, four of Al's then stayed within ±3%, though their dipoles still moved by 10 to 28%. One on Ir(110) varied by ±9% from 18 to 30 Å, one on Pb(100) by ±10% from 18 to 24 Å, and one on Pb(111) by ±13% from 18 to 36 Å. On wide terraces of Cu and Ag, a k-mesh 1.7 times as dense each way moved them by 1 to 3%. Relaxing in each method moved those on Cu, Ru, Mo and TiN(100) by at most 0.5%. None of 13 steps found a lower structure when shaken in a cell twice as long.", "endings": [{"ending": "the first, in which the atom with fewest neighbours is Al, with 7, and each period has 0.5 more Al atoms than the crystal and its terraces would have", "step_energy_meV_per_period": {"r²SCAN+rVV10": 501, "PBEsol": 482, "RPBE": 486, "LDA": 457}, "step_energy_meV_per_ang": {"r²SCAN+rVV10": 124.1, "PBEsol": 119.0, "RPBE": 117.8, "LDA": 113.9}, "agreement": "The methods agree on its sign, and their range is 9% of their mean.", "step_energy_at_the_Ni-rich_limit_meV_per_period": {"r²SCAN+rVV10": 846, "PBEsol": 821, "RPBE": 808, "LDA": 812}, "step_energy_at_the_Al-rich_limit_meV_per_period": {"r²SCAN+rVV10": 157, "PBEsol": 142, "RPBE": 164, "LDA": 102}, "changes_in_PBEsol's_energy_per_period_in_numerical_checks": {"a slab about 13 Å thick in place of 18": "-13 meV (3%)", "a k-mesh about 1.25 times as coarse each way": "+1 meV (0%)", "the two flat slabs of the nearest thicknesses in place of the line through all": "-4 meV (1%)"}, "trial_with_spin": "In r²SCAN+rVV10, on the relaxation's k-mesh and begun with 1 μB on each transition-metal atom, the thinner slab kept no moment over 0.05 μB.", "vicinal_face's_surface_energy_J_per_m2": {"r²SCAN+rVV10": 2.186, "PBEsol": 1.981, "RPBE": 1.612, "LDA": 2.047}, "vicinal_face's_work_function_eV": {"PBEsol": 4.61, "RPBE": 4.45, "LDA": 4.75}, "step_dipole_debye_per_period": {"PBEsol": 0.212, "RPBE": 0.177, "LDA": 0.223}, "left_out": "That work function and the dipole aren't given in r²SCAN+rVV10, where the runs met their tolerance on the energy before the densities had settled enough for those.", "change_in_PBEsol's_dipole_on_the_thinner_slab": "+0.017 debye (8%)", "in_PBEsol": {"missing_neighbours_per_period_beyond_the_terraces'": 4.0, "fall_in_the_step's_energy_by_relaxation_meV_per_period": 41, "slab": {"face": "(3 3 -1)", "atoms": {"Al": 27, "Ni": 26}, "thickness_in_the_terrace's_layers": 8.7, "cell_ang": [[4.049, 0.0, 0.0], [2.024, 8.824, 0.0], [0.0, 0.0, 29.1]], "upper_face's_atoms_that_lack_neighbours": ["Al at 2.02 0.86 22.98; 7 neighbours; moved by +0.00 -0.07 -0.11; bonds -1.5%", "Ni at 2.02 8.30 22.59; 9 neighbours; moved by +0.00 -0.06 -0.17; bonds -2.0%; d centre -2.00 eV", "Al at 4.05 6.92 22.52; 10 neighbours; moved by +0.00 -0.04 +0.09; bonds +0.9%", "Ni at 2.02 5.60 22.00; 10 neighbours; moved by +0.00 +0.03 -0.11; bonds -1.7%; d centre -1.97 eV", "Al at 4.05 4.17 21.91; 10 neighbours; moved by +0.00 -0.01 +0.13; bonds +1.0%", "Ni at 2.02 2.84 21.43; 11 neighbours; moved by +0.00 +0.06 -0.02; bonds -0.5%; d centre -2.18 eV", "Al at 4.05 1.44 21.20; 13 neighbours; moved by +0.00 +0.04 +0.08; bonds +0.0%"]}}}, {"ending": "the second, in which the atom with fewest neighbours is Ni, with 7, and each period has 0.5 fewer Al atoms than the crystal and its terraces would have", "step_energy_meV_per_period": {"r²SCAN+rVV10": 977, "PBEsol": 906, "RPBE": 705, "LDA": 960}, "step_energy_meV_per_ang": {"r²SCAN+rVV10": 241.9, "PBEsol": 223.7, "RPBE": 171.0, "LDA": 239.2}, "agreement": "The methods agree on its sign, and their range is 31% of their mean.", "step_energy_at_the_Ni-rich_limit_meV_per_period": {"r²SCAN+rVV10": 633, "PBEsol": 566, "RPBE": 383, "LDA": 605}, "step_energy_at_the_Al-rich_limit_meV_per_period": {"r²SCAN+rVV10": 1322, "PBEsol": 1245, "RPBE": 1027, "LDA": 1315}, "changes_in_PBEsol's_energy_per_period_in_numerical_checks": {"a slab about 13 Å thick in place of 18": "-8 meV (1%)", "a k-mesh about 1.25 times as coarse each way": "+0 meV (0%)", "the two flat slabs of the nearest thicknesses in place of the line through all": "-1 meV (0%)"}, "trial_with_spin": "In r²SCAN+rVV10, on the relaxation's k-mesh and begun with 1 μB on each transition-metal atom, the thinner slab kept no moment over 0.05 μB.", "vicinal_face's_surface_energy_J_per_m2": {"r²SCAN+rVV10": 2.4, "PBEsol": 2.171, "RPBE": 1.706, "LDA": 2.277}, "vicinal_face's_work_function_eV": {"r²SCAN+rVV10": 4.77, "PBEsol": 4.71, "RPBE": 4.51, "LDA": 4.89}, "step_dipole_debye_per_period": {"r²SCAN+rVV10": 0.132, "PBEsol": 0.115, "RPBE": 0.121, "LDA": 0.093}, "change_in_PBEsol's_dipole_on_the_thinner_slab": "-0.030 debye (26%)", "in_PBEsol": {"missing_neighbours_per_period_beyond_the_terraces'": 4.0, "fall_in_the_step's_energy_by_relaxation_meV_per_period": 240, "slab": {"face": "(3 3 -1)", "atoms": {"Ni": 27, "Al": 26}, "thickness_in_the_terrace's_layers": 9.0, "cell_ang": [[4.049, 0.0, 0.0], [2.024, 8.824, 0.0], [0.0, 0.0, 29.1]], "upper_face's_atoms_that_lack_neighbours": ["Ni at 4.05 0.76 22.83; 7 neighbours; moved by +0.00 -0.17 -0.26; bonds -5.4%; d centre -1.56 eV", "Al at 4.05 8.31 22.77; 9 neighbours; moved by +0.00 -0.04 +0.01; bonds -0.1%", "Ni at 2.02 6.97 22.29; 10 neighbours; moved by +0.00 +0.00 -0.14; bonds -2.3%; d centre -1.95 eV", "Al at 4.05 5.59 22.20; 10 neighbours; moved by +0.00 +0.02 +0.09; bonds +0.5%", "Ni at 2.02 4.28 21.69; 10 neighbours; moved by +0.00 +0.10 -0.09; bonds -1.7%; d centre -1.96 eV", "Al at 4.05 2.83 21.60; 11 neighbours; moved by +0.00 +0.04 +0.15; bonds +1.1%", "Ni at 2.02 1.47 21.20; 13 neighbours; moved by +0.00 +0.07 +0.08; bonds +0.2%; d centre -2.06 eV"]}}}], "terrace's_surface_energy_J_per_m2": {"r²SCAN+rVV10": 2.014, "PBEsol": 1.813, "RPBE": 1.44, "LDA": 1.889}, "terrace's_work_function_eV": {"r²SCAN+rVV10": 4.91, "PBEsol": 4.83, "RPBE": 4.63, "LDA": 4.99}, "crystal's_formation_energy_eV_per_formula_unit": {"r²SCAN+rVV10": -1.38, "PBEsol": -1.36, "RPBE": -1.29, "LDA": -1.42}, "bulk_lattices_ang": {"r²SCAN+rVV10": {"a": 2.857}, "PBEsol": {"a": 2.863}, "RPBE": {"a": 2.916}, "LDA": {"a": 2.837}}, "doubts": ["Some of these results are doubtful; see the notes after them."], "notes_on_the_results": {"doubts": ["Of the second ending: The thinner slab moves PBEsol's dipole of 0.115 debye by 0.030, so the dipoles are only rough."]}, "run_times": ["r²SCAN+rVV10 fit of a bulk lattice, in VASP, 3 runs (1 to 2 atoms): 113 to 470 s each on 16 vCPUs (AMD EPYC).", "PBEsol fit of a bulk lattice, in VASP, 3 runs (1 to 2 atoms): 15 to 123 s each on 16 vCPUs (AMD EPYC).", "RPBE fit of a bulk lattice, in VASP, 3 runs (1 to 2 atoms): 18 to 62 s each on 16 vCPUs (AMD EPYC, Intel Xeon).", "LDA fit of a bulk lattice, in VASP, 3 runs (1 to 2 atoms): 18 to 122 s each on 16 vCPUs (AMD EPYC).", "PBEsol relaxation of a slab, in VASP, 4 runs (39 to 53 atoms): 137 to 512 s each on 32 vCPUs (AMD EPYC, Intel Xeon).", "r²SCAN+rVV10 single point of a slab, in VASP, 4 runs (39 to 53 atoms): 561 to 4,416 s each on 32 vCPUs (AMD EPYC, Intel Xeon).", "PBEsol relaxation of a slab, in VASP, 10 runs (8 to 26 atoms): 165 to 1,260 s each on 16 vCPUs (AMD EPYC, Intel Xeon).", "r²SCAN+rVV10 single point of a slab, in VASP, 11 runs (8 to 26 atoms): 833 to 7,046 s each on 16 vCPUs (AMD EPYC, Intel Xeon).", "PBEsol single point of a slab, in VASP, 6 runs (39 to 53 atoms): 528 to 1,327 s each on 32 vCPUs (AMD EPYC, Intel Xeon).", "PBEsol single point of a slab, in VASP, 10 runs (8 to 26 atoms): 164 to 2,080 s each on 16 vCPUs (AMD EPYC).", "RPBE single point of a slab, in VASP, 2 runs (53 atoms): 1,149 to 1,523 s each on 32 vCPUs (AMD EPYC, Intel Xeon).", "RPBE single point of a slab, in VASP, 10 runs (8 to 26 atoms): 208 to 2,611 s each on 16 vCPUs (AMD EPYC).", "LDA single point of a slab, in VASP, 2 runs (53 atoms): 926 to 1,555 s each on 32 vCPUs (AMD EPYC).", "LDA single point of a slab, in VASP, 10 runs (8 to 26 atoms): 182 to 2,411 s each on 16 vCPUs (AMD EPYC, Intel Xeon)."]}